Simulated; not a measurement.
{"series": "recombinative desorption, as the cover of the other sites changes (reaction: H* + H* → H₂(g); crystal: Ge; face: (001)-2×1; a guest atom: with one As atom as the first atom's partner in its dimer; at neighbouring atoms of two dimers in one row (Ge–H and Ge–H))", "what_changes": "the cover of the other sites", "about": "These values are gathered from the members' own records, and the series may have further members that aren't given here. A pair of members is compared in the methods that have both. The methods disagree on it if two put it in opposite orders, each by more than any stated margin, and it's otherwise too close to tell if one is within that margin. Signs are counted likewise. A percentage is null where the mean size is within the margin. Agreement between methods doesn't show that they're right.", "quantities": [{"quantity": "the barrier from the lowest earlier minimum on the surface to the saddle, in eV", "methods_and_checks": ["Plane-wave PAW DFT on slabs in the DFT code, with no zero-point terms. A learned potential proposed the structures, r²SCAN+rVV10 converged them, and any other method is a single point on those. This sort of step missed our check against measurements. Against 6 measured barriers to the desorption of H₂ from Si, Ge and diamond, and of HCl and HBr from Ge, with zero-point terms added and the lowest of our mechanisms for each, r²SCAN+rVV10 was off by 0.33 eV on average (15% of their mean size), and too high in 4. On the same structures the error was 0.34 eV (15%) in HSE06-D3(BJ), 0.43 eV (19%) in rev-vdW-DF2, 0.49 eV (21%) in RPBE. Of 8 differences over 0.3 eV between those cases, r²SCAN+rVV10 had the right sign in 8, and was off by 0.63 eV (39%) on average. Most of the references rest on desorption peaks with an assumed prefactor, and are uncertain by about 15%. The largest misses, on diamond, are each for one mechanism. RPBE has no dispersion term, so can put a state that dispersion binds, as it does a large adsorbed molecule, far too high. The methods' agreement is therefore also counted without it."], "members": [{"member": "H", "r²SCAN+rVV10": 1.64, "HSE06-D3(BJ)": 1.71, "rev-vdW-DF2": 1.32, "RPBE": 1.39}, {"member": "none", "r²SCAN+rVV10": 1.63, "HSE06-D3(BJ)": 1.7, "rev-vdW-DF2": 1.32, "RPBE": 1.38}], "agreement": {"margin": 0.03, "all methods but RPBE": {"on_each_member's_sign": {"agree": 2, "disagree": 0}, "on_each_pair's_order": {"agree": 0, "disagree": 0, "too_close_to_tell": 1}}, "all methods": {"on_each_member's_sign": {"agree": 2, "disagree": 0}, "on_each_pair's_order": {"agree": 0, "disagree": 0, "too_close_to_tell": 1}}, "HSE06-D3(BJ) against r²SCAN+rVV10": {"on_each_member's_sign": {"agree": 2, "disagree": 0}, "on_each_pair's_order": {"agree": 0, "disagree": 0, "too_close_to_tell": 1}, "mean_difference": 0.07, "mean_absolute_difference_as_percent_of_the_mean_size": 4.3, "mean_absolute_difference_in_changes_between_members_as_percent_of_their_mean_size": null}, "rev-vdW-DF2 against r²SCAN+rVV10": {"on_each_member's_sign": {"agree": 2, "disagree": 0}, "on_each_pair's_order": {"agree": 0, "disagree": 0, "too_close_to_tell": 1}, "mean_difference": -0.315, "mean_absolute_difference_as_percent_of_the_mean_size": 19.3, "mean_absolute_difference_in_changes_between_members_as_percent_of_their_mean_size": null}, "RPBE against r²SCAN+rVV10": {"on_each_member's_sign": {"agree": 2, "disagree": 0}, "on_each_pair's_order": {"agree": 0, "disagree": 0, "too_close_to_tell": 1}, "mean_difference": -0.25, "mean_absolute_difference_as_percent_of_the_mean_size": 15.3, "mean_absolute_difference_in_changes_between_members_as_percent_of_their_mean_size": null}}}, {"quantity": "the largest rise on the whole way from the reactants to the products, any desorption included, in eV", "methods_and_checks": ["Plane-wave PAW DFT on slabs in the DFT code, with no zero-point terms. A learned potential proposed the structures, r²SCAN+rVV10 converged them, and any other method is a single point on those. This sort of step missed our check against measurements. Against 6 measured barriers to the desorption of H₂ from Si, Ge and diamond, and of HCl and HBr from Ge, with zero-point terms added and the lowest of our mechanisms for each, r²SCAN+rVV10 was off by 0.33 eV on average (15% of their mean size), and too high in 4. On the same structures the error was 0.34 eV (15%) in HSE06-D3(BJ), 0.43 eV (19%) in rev-vdW-DF2, 0.49 eV (21%) in RPBE. Of 8 differences over 0.3 eV between those cases, r²SCAN+rVV10 had the right sign in 8, and was off by 0.63 eV (39%) on average. Most of the references rest on desorption peaks with an assumed prefactor, and are uncertain by about 15%. The largest misses, on diamond, are each for one mechanism. RPBE has no dispersion term, so can put a state that dispersion binds, as it does a large adsorbed molecule, far too high. The methods' agreement is therefore also counted without it."], "members": [{"member": "H", "r²SCAN+rVV10": 1.64, "HSE06-D3(BJ)": 1.71, "rev-vdW-DF2": 1.32, "RPBE": 1.39}, {"member": "none", "r²SCAN+rVV10": 1.63, "HSE06-D3(BJ)": 1.7, "rev-vdW-DF2": 1.32, "RPBE": 1.38}], "agreement": {"margin": 0.03, "all methods but RPBE": {"on_each_member's_sign": {"agree": 2, "disagree": 0}, "on_each_pair's_order": {"agree": 0, "disagree": 0, "too_close_to_tell": 1}}, "all methods": {"on_each_member's_sign": {"agree": 2, "disagree": 0}, "on_each_pair's_order": {"agree": 0, "disagree": 0, "too_close_to_tell": 1}}, "HSE06-D3(BJ) against r²SCAN+rVV10": {"on_each_member's_sign": {"agree": 2, "disagree": 0}, "on_each_pair's_order": {"agree": 0, "disagree": 0, "too_close_to_tell": 1}, "mean_difference": 0.07, "mean_absolute_difference_as_percent_of_the_mean_size": 4.3, "mean_absolute_difference_in_changes_between_members_as_percent_of_their_mean_size": null}, "rev-vdW-DF2 against r²SCAN+rVV10": {"on_each_member's_sign": {"agree": 2, "disagree": 0}, "on_each_pair's_order": {"agree": 0, "disagree": 0, "too_close_to_tell": 1}, "mean_difference": -0.315, "mean_absolute_difference_as_percent_of_the_mean_size": 19.3, "mean_absolute_difference_in_changes_between_members_as_percent_of_their_mean_size": null}, "RPBE against r²SCAN+rVV10": {"on_each_member's_sign": {"agree": 2, "disagree": 0}, "on_each_pair's_order": {"agree": 0, "disagree": 0, "too_close_to_tell": 1}, "mean_difference": -0.25, "mean_absolute_difference_as_percent_of_the_mean_size": 15.3, "mean_absolute_difference_in_changes_between_members_as_percent_of_their_mean_size": null}}}, {"quantity": "the reaction energy, in eV", "methods_and_checks": ["Plane-wave PAW DFT on slabs in the DFT code, with no zero-point terms. A learned potential proposed the structures, r²SCAN+rVV10 converged them, and any other method is a single point on those. This sort of step missed our check against measurements. Against 6 measured barriers to the desorption of H₂ from Si, Ge and diamond, and of HCl and HBr from Ge, with zero-point terms added and the lowest of our mechanisms for each, r²SCAN+rVV10 was off by 0.33 eV on average (15% of their mean size), and too high in 4. On the same structures the error was 0.34 eV (15%) in HSE06-D3(BJ), 0.43 eV (19%) in rev-vdW-DF2, 0.49 eV (21%) in RPBE. Of 8 differences over 0.3 eV between those cases, r²SCAN+rVV10 had the right sign in 8, and was off by 0.63 eV (39%) on average. Most of the references rest on desorption peaks with an assumed prefactor, and are uncertain by about 15%. The largest misses, on diamond, are each for one mechanism. RPBE has no dispersion term, so can put a state that dispersion binds, as it does a large adsorbed molecule, far too high. The methods' agreement is therefore also counted without it."], "members": [{"member": "H", "r²SCAN+rVV10": 1.55, "HSE06-D3(BJ)": 1.56, "rev-vdW-DF2": 1.08, "RPBE": 0.97}, {"member": "none", "r²SCAN+rVV10": 1.31, "HSE06-D3(BJ)": 1.3, "rev-vdW-DF2": 0.88, "RPBE": 0.76}], "agreement": {"margin": 0.03, "all methods but RPBE": {"on_each_member's_sign": {"agree": 2, "disagree": 0}, "on_each_pair's_order": {"agree": 1, "disagree": 0}}, "all methods": {"on_each_member's_sign": {"agree": 2, "disagree": 0}, "on_each_pair's_order": {"agree": 1, "disagree": 0}}, "HSE06-D3(BJ) against r²SCAN+rVV10": {"on_each_member's_sign": {"agree": 2, "disagree": 0}, "on_each_pair's_order": {"agree": 1, "disagree": 0}, "mean_difference": 0.0, "mean_absolute_difference_as_percent_of_the_mean_size": 0.7, "mean_absolute_difference_in_changes_between_members_as_percent_of_their_mean_size": 8.3}, "rev-vdW-DF2 against r²SCAN+rVV10": {"on_each_member's_sign": {"agree": 2, "disagree": 0}, "on_each_pair's_order": {"agree": 1, "disagree": 0}, "mean_difference": -0.45, "mean_absolute_difference_as_percent_of_the_mean_size": 31.5, "mean_absolute_difference_in_changes_between_members_as_percent_of_their_mean_size": 16.7}, "RPBE against r²SCAN+rVV10": {"on_each_member's_sign": {"agree": 2, "disagree": 0}, "on_each_pair's_order": {"agree": 1, "disagree": 0}, "mean_difference": -0.565, "mean_absolute_difference_as_percent_of_the_mean_size": 39.5, "mean_absolute_difference_in_changes_between_members_as_percent_of_their_mean_size": 12.5}}}]}